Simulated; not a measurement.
{"material": "AlN with La on 16.7% of the cation sites, as a (0001) film at +3% biaxial strain", "series": ["AlN with 8 X on cation sites, in a cell of 48 formula units, as a film at +3% strain: the element X changes", "AlN with n La on cation sites, in a cell of 48 formula units, as a film at +3% strain: the number n changes", "AlN with 8 La on cation sites, in a cell of 48 formula units, as a film: the strain changes", "Wurtzites with 8 La on cation sites, in a cell of 48 formula units, as a film at +3% strain: the host changes"], "method": "Plane-wave PAW DFT in our DFT code, with static nuclei, in a neutral periodic cell of 48 formula units, Al40La8N48. Structures were searched with the learned potential PET-MAD, which also proposed the steps, and relaxed on r²SCAN+rVV10's forces at the k-point (¼, ¼, ¼). Values in r²SCAN, PBEsol and LDA are each relaxed again in that functional, on its own lattice, and HSE06's are single points on the r²SCAN+rVV10 structures. Energies, gaps and charges are taken on four k-points that include Γ, after a search for lower electronic states, which also tries spin in the main method, and in the others if the gap is narrow. A gap is between the last filled and the first empty level there, a defect's included. The smooth cutoff is centred at 570 eV, or 510 eV in HSE06. The film is a bulk cell with no surfaces, whose plane is held at this strain from the same composition's stress-free wurtzite phase (positive is tensile). Its height is free. The cations are in one fixed quasi-random arrangement. Coordinations are Hoppe's effective ones, with their weighted bond lengths. The layered structure is the wurtzite's own cell, relaxed with each column's mean buckling held at zero, so it needn't be a minimum. Two cells' levels are lined up by the mean electrostatic potential at their N atoms. There is no vibrational, surface or interface energy.", "known_errors": ["The checks against measurements give mean differences, for r²SCAN+rVV10 unless another method is named. Our marks were set beforehand. A value's is in brackets, and changes between compositions or stresses have to be within 50% of their size, with 80% going the right way.", "The lattice constant a, against AlScN and GaScN films: 0.8% off on 13 values (mark 1%); the changes are 31% off; 9 of 9 go the right way. This met our marks.", "The ratio c/a, against AlScN, AlBN, GaScN and ZnMgO films: 0.9% off on 20 values (mark 1.5%); the changes are 33% off; 12 of 12 go the right way. This met our marks.", "The HSE06 gap, against AlScN, AlBN, AlYN and ZnMgO films: 12% off on 13 values (mark 10%); the changes are 39% off; 7 of 8 go the right way. This missed our marks.", "The dopant's share past which rock salt is lower than wurtzite, against where it first appears in films: 33% off on 4 values (mark 25%). This missed our marks. It's 49% against 35 to 40% in AlScN, 37% against 58% in ZnMgO, and 19% against 30% in AlCrN.", "Other dopants weren't checked, nor the effects of vacancies or strain.", "VASP's r²SCAN+rVV10 differs by 1% on 7 energies (of 339 meV per formula unit on average).", "In undoped crystals, on 33 energies (of 350 meV per formula unit on average), the differences from the RPA are 3% for r²SCAN+rVV10, 5% for r²SCAN, 9% for PBEsol, 6% for LDA and 4% for HSE06.", "A doped cell's stress-free phases are searched twice, the second time harder. So a lower form may remain.", "Another quasi-random arrangement of the dopants changed 36 energies between phases by 5% on average, and 27 meV per formula unit at most."], "energy_over_the_wurtzite_phase_meV_per_formula_unit": {"layered hexagonal (held flat)": {"r²SCAN+rVV10": 301.4, "r²SCAN": 301.1, "PBEsol": 264.8, "LDA": 273.9, "HSE06": 295.4, "methods_agree_on_the_sign": "yes"}}, "lowest_of_these": {"r²SCAN+rVV10": "wurtzite", "r²SCAN": "wurtzite", "PBEsol": "wurtzite", "LDA": "wurtzite", "HSE06": "wurtzite"}, "changes": {"from": "AlN with La on 16.7% of the cation sites, as a (0001) film at 0% biaxial strain", "the layered hexagonal (held flat) phase's energy over the wurtzite phase's, in meV per formula unit": {"r²SCAN+rVV10": -134.7, "r²SCAN": -127.2, "PBEsol": -145.7, "LDA": -150.5, "HSE06": -136.2, "methods_agree_on_the_sign": "yes"}, "the wurtzite phase's gap, in eV": {"r²SCAN+rVV10": -0.1, "r²SCAN": -0.09, "PBEsol": -0.07, "LDA": -0.06, "HSE06": -0.11, "methods_agree_on_the_sign": "yes"}, "the wurtzite phase's last filled and first empty levels, in eV": {"HSE06": [-0.04, -0.15]}}, "phases": {"wurtzite": {"search": "PET-MAD relaxed 17 starts, of which 17 kept this phase, and r²SCAN+rVV10 refined 1.", "r²SCAN+rVV10": {"a_A": 3.343, "c_A": 5.085, "c_over_a": 1.521, "mean_u": 0.3911, "least_and_most_buckling_of_a_column_A": [0.07, 0.71], "volume_per_cation_site_A3": 24.6, "by_element": {"Al": {"coordination": 3.9, "bond_A": 1.94, "bader_charge_e": 2.48}, "La": {"coordination": 4.2, "bond_A": 2.373, "bader_charge_e": 1.83}, "N": {"coordination": 3.5, "bond_A": 1.952, "bader_charge_e": -2.37}}, "mean_stress_in_the_plane_GPa": 9.4}, "r²SCAN": {"a_A": 3.348, "c_A": 5.094}, "PBEsol": {"a_A": 3.348, "c_A": 5.069}, "LDA": {"a_A": 3.321, "c_A": 5.03}, "gap_eV": {"r²SCAN+rVV10": 2.72, "r²SCAN": 2.75, "PBEsol": 2.19, "LDA": 2.3, "HSE06": 3.51}}, "layered hexagonal (held flat)": {"r²SCAN+rVV10": {"a_A": 3.343, "c_A": 4.771, "c_over_a": 1.427, "mean_u": 0.5, "least_and_most_buckling_of_a_column_A": [0.0, 0.0], "volume_per_cation_site_A3": 23.08, "by_element": {"Al": {"coordination": 3.7, "bond_A": 1.893, "bader_charge_e": 2.49}, "La": {"coordination": 4.4, "bond_A": 2.346, "bader_charge_e": 1.81}, "N": {"coordination": 3.2, "bond_A": 1.892, "bader_charge_e": -2.38}}, "mean_stress_in_the_plane_GPa": -7.9}, "r²SCAN": {"a_A": 3.348, "c_A": 4.803}, "PBEsol": {"a_A": 3.348, "c_A": 4.703}, "LDA": {"a_A": 3.321, "c_A": 4.659}, "gap_eV": {"r²SCAN+rVV10": 2.49, "r²SCAN": 2.51, "PBEsol": 2.02, "LDA": 2.07, "HSE06": 3.24}, "last_filled_and_first_empty_levels'_shifts_from_the_wurtzite_phase_eV": {"HSE06": [0.46, 0.19]}}}, "r²SCAN+rVV10_structure_of_the_wurtzite_phase": {"cell_A": [[10.028, 0.0, 0.0], [0.0, 11.579, 0.0], [0.0, 0.0, 10.169]], "fractional_positions": {"Al": "0.0041 0.9997 0.9987; 0.1587 0.2464 0.9959; 0.9935 0.1582 0.2433; 0.1600 0.4046 0.2404; 0.9897 0.0010 0.5006; 0.1498 0.2529 0.4935; 0.9958 0.1652 0.7478; 0.1582 0.4061 0.7545; 0.0138 0.5069 0.9934; 0.1561 0.7567 0.0065; 0.0072 0.6779 0.2489; 0.1517 0.9258 0.2458; 0.9924 0.4994 0.5113; 0.1467 0.7652 0.5057; 0.9931 0.6712 0.7511; 0.1509 0.9232 0.7583; 0.3257 0.9981 0.0005; 0.4988 0.2520 0.0080; 0.3257 0.1775 0.2409; 0.5086 0.3944 0.2437; 0.5061 0.2423 0.4878; 0.3262 0.1542 0.7552; 0.3289 0.4855 0.0166; 0.4951 0.7561 0.9981; 0.5084 0.9275 0.2578; 0.5155 0.7600 0.5205; 0.4997 0.9196 0.7541; 0.8309 0.2521 0.9859; 0.6730 0.1562 0.2586; 0.6787 0.9957 0.5011; 0.8329 0.2496 0.5111; 0.6659 0.1604 0.7370; 0.8433 0.4220 0.7530; 0.6644 0.4993 0.9984; 0.8525 0.7529 0.9954; 0.8451 0.9195 0.2592; 0.6810 0.5012 0.5188; 0.8355 0.7488 0.5129; 0.6805 0.6753 0.7567; 0.8452 0.9139 0.7454", "La": "0.3297 0.0072 0.4900; 0.5092 0.3920 0.7476; 0.3276 0.6717 0.2441; 0.3270 0.4906 0.4724; 0.3220 0.6751 0.7480; 0.6734 0.0048 0.9940; 0.8500 0.4084 0.2465; 0.6716 0.6760 0.2453", "N": "0.9962 0.0040 0.1877; 0.1504 0.2446 0.1833; 0.9905 0.1635 0.4384; 0.1181 0.4034 0.4249; 0.9970 0.0073 0.6893; 0.1595 0.2428 0.6895; 0.9965 0.1637 0.9361; 0.1652 0.4091 0.9441; 0.0399 0.5247 0.1770; 0.1451 0.7736 0.1878; 0.9955 0.6631 0.4428; 0.1303 0.9136 0.4300; 0.0056 0.5027 0.7011; 0.1254 0.7730 0.6892; 0.0073 0.6666 0.9373; 0.1636 0.9189 0.9485; 0.3287 0.0082 0.2039; 0.5075 0.2322 0.1938; 0.3251 0.2109 0.4232; 0.5401 0.4014 0.4452; 0.3214 0.9916 0.7190; 0.4903 0.1989 0.6674; 0.3311 0.1683 0.9467; 0.4936 0.4157 0.9716; 0.3346 0.4562 0.2056; 0.4979 0.7877 0.1756; 0.3313 0.7098 0.4886; 0.5310 0.9082 0.4435; 0.3094 0.4783 0.6945; 0.5315 0.7656 0.7039; 0.3280 0.6585 0.9894; 0.4724 0.9088 0.9359; 0.6760 0.9966 0.2237; 0.8273 0.2163 0.1721; 0.6754 0.1621 0.4474; 0.8342 0.4154 0.4795; 0.6761 0.9971 0.7024; 0.8323 0.2503 0.6978; 0.6573 0.2027 0.9185; 0.8424 0.4206 0.9506; 0.6486 0.4842 0.1804; 0.8642 0.7685 0.1819; 0.6701 0.6637 0.4771; 0.8363 0.9111 0.4508; 0.6936 0.5154 0.7074; 0.8377 0.7525 0.6987; 0.6717 0.6715 0.9539; 0.8662 0.9052 0.9293"}}, "run_times": ["one phase's search with PET-MAD, and its r²SCAN+rVV10 relaxations in our DFT code (96 atoms): 182 s on 4 vCPUs (AMD EPYC).", "one phase's search with PET-MAD, and its r²SCAN+rVV10 relaxations in our DFT code (96 atoms): 133 s on 8 vCPUs (AMD EPYC).", "one phase's r²SCAN+rVV10 relaxations in our DFT code as a clamped film, with starts and steps from PET-MAD (96 atoms): 218 s on 8 vCPUs (Intel Xeon).", "one route's r²SCAN+rVV10 relaxations and elastic bands in our DFT code, with starts and steps from PET-MAD (96 atoms): 1,041 s on 8 vCPUs (Intel Xeon).", "r²SCAN+rVV10 single points in our DFT code, with a search for lower electronic states and Bader charges (96 atoms): 583 s on 8 vCPUs (Intel Xeon).", "the phases, bands and saddle relaxed again in r²SCAN, in our DFT code, with steps from PET-MAD (96 atoms): 771 s on 8 vCPUs (Intel Xeon).", "r²SCAN single points in our DFT code, with a search for lower electronic states (96 atoms): 121 s on 8 vCPUs (Intel Xeon).", "the phases, bands and saddle relaxed again in PBEsol, in our DFT code, with steps from PET-MAD (96 atoms): 600 s on 8 vCPUs (Intel Xeon).", "PBEsol single points in our DFT code, with a search for lower electronic states (96 atoms): 68 s on 8 vCPUs (AMD EPYC 9755).", "the phases, bands and saddle relaxed again in LDA, in our DFT code, with steps from PET-MAD (96 atoms): 564 s on 8 vCPUs (Intel Xeon).", "LDA single points in our DFT code, with a search for lower electronic states (96 atoms): 71 s on 8 vCPUs (Intel Xeon).", "HSE06 single points in our DFT code, with a search for lower electronic states (96 atoms): 675 s on 16 vCPUs (Intel Xeon)."]}